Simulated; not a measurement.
{"formula": "Tl3Np3ZrS8", "space_group": "R-3m", "property": "Mössbauer parameters", "of": {"nucleus": "237Np"}, "method": {"name": "r²SCAN+rVV10", "program": "dft", "known_error": "In our tests its isomer shifts missed 6 measured ones by 6 mm/s on average, of a range of 92."}, "notes": ["The parameters are for atoms at rest. They are calculated with harder PAW data than usual. Velocities are for the γ ray of 59.54 keV. The coupling is eQVzz, for the ground level's tabulated quadrupole moment Q of +3886 mb (Stone, IAEA, INDC(NDS)-0833, 2021).", "The isomer shift is against NpAl₂, from the density at the nucleus by a straight line that is fitted to the measured shifts of 6 sites. So few sites, of which only one is in a metal, make the known error itself unsure. The one of Np(VI) was missed by 16 mm/s when it was left out of the fit. We haven't compared this nucleus's calculated couplings with measured ones.", "Spin–orbit coupling is left out, which can move the gradients at and beside Tl and Np. In our tests it moved some heavy elements' by next to nothing, and Bi's in Bi₂Se₃ by over half.", "The gradients are those of the magnetic state, whose order, uneven filling of the orbitals or slight distortion can give a site a gradient or an asymmetry that the structure's symmetry forbids.", "The remaining notes are on the crystal's structure and ground state.", "A partly filled 5f shell has several states in r²SCAN, and a calculation can end in one that is up to 0.1 eV per atom above the lowest, with another gap and another ranking of the magnetic orders.", "The ground state's moments on neptunium are the spins alone, without the orbital moments that spin–orbit coupling brings. The real moments on neptunium, and their order, may be quite different, or they may vanish.", "r²SCAN puts the filled 5f levels of neptunium too high and the empty ones too low, so the real gap may be much wider than r²SCAN's.", "With spin–orbit coupling a gap in r²SCAN+rVV10 is usually too narrow, so it needn't be nearer the real one than the gap without.", "r²SCAN+rVV10 can choose the wrong magnetic order, or give one to a crystal that really has none."], "caution": "The crystal's structure or ground state is in some doubt; see the notes after the results.", "values": {"sites": {"Np": {"isomer_shift_mm_per_s": 19, "quadrupole_coupling_mm_per_s": null}}}, "structure": {"cell": {"a": 8.034, "c": 22.322}, "sites": [["Tl", "9d", 0.5, 0, 0.5], ["Np", "9e", 0.5, 0, 0], ["Zr", "3a", 0, 0, 0], ["S", "6c", 0, 0, 0.2655], ["S", "18h", 0.1556, 0.8444, 0.0649]], "relaxed_in": "r²SCAN+rVV10", "starting_structure": "a calculated one from the Alexandria database"}, "ground_state": {"method": "r²SCAN+rVV10", "program": "dft", "energy_above_hull_meV_per_atom": 45, "magnetic_order": "ferromagnetic", "kind_of_order_is_decided_in_this_method": false}, "notes_on_the_results": {"notes": ["At Np the calculation gives a quadrupole coupling eQVzz of +37.94 mm/s, from Vzz = +19.4 at 74° to its shortest bond (to S) and η = 0.00, with Vzz in 10²¹ V/m².", "No quadrupole coupling is given as a value, since the f shell may be partly filled, and this calculation can't be relied on for which of its orbitals are filled.", "No hyperfine field is given, since at Np it usually comes mostly from the 5f electrons' orbital moment, which needs spin–orbit coupling.", "The remaining notes are on the crystal's structure and ground state.", "The magnetic order is undecided, since the lowest states are too close to rank with confidence.", "The gap depends on the order: in r²SCAN+rVV10 and on the same k-points, another state, with opposed spins and no net moment, has a gap that is 0.07 eV wider."]}, "run_times": {"this_property": ["r²SCAN+rVV10 single point with electric field gradients (15 atoms, 100 k-points, spin-polarised, 800 eV cutoff): 17 min on 16 vCPUs (Intel Xeon)."]}}